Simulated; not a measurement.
{"formula": "C5H5AuClNO", "space_group": "P-1", "property": "band gap", "method": {"name": "HSE06, without phonons or spin–orbit coupling, but for the values that name the coupling", "program": "dft", "known_error": ""}, "notes": ["HSE06's band edges were sought on its k-mesh, at points where the ground state's bands lie at or near their edges, and where its own levels pointed to a narrower gap. So a place that symmetry doesn't fix is usually taken from those bands, and is only rough.", "The change that spin–orbit coupling makes to the gap is from HSE06 made self-consistent with it.", "Coordinates of k are in the reciprocal axes of the conventional cell."], "structure": {"cell": {"a": 8.597, "b": 9.28, "c": 9.455, "alpha": 81.38, "beta": 67.77, "gamma": 82.08}, "sites": [["N", "2i", 0.0431, 0.2351, 0.1808], ["N", "2i", 0.2809, 0.9175, 0.2053], ["H", "2i", 0.0058, 0.5857, 0.1807], ["H", "2i", 0.091, 0.3077, 0.2199], ["H", "2i", 0.1232, 0.1861, 0.087], ["H", "2i", 0.2196, 0.4478, 0.9308], ["H", "2i", 0.24, 0.4467, 0.443], ["H", "2i", 0.2615, 0.9943, 0.2781], ["H", "2i", 0.3973, 0.9091, 0.1215], ["H", "2i", 0.4466, 0.8272, 0.493], ["H", "2i", 0.5036, 0.5971, 0.8253], ["H", "2i", 0.5136, 0.6101, 0.3105], ["Au", "2i", 0.05, 0.1705, 0.599], ["Au", "2i", 0.2003, 0.9621, 0.7994], ["C", "2i", 0.1115, 0.8019, 0.745], ["C", "2i", 0.1324, 0.609, 0.1065], ["C", "2i", 0.1699, 0.8249, 0.2278], ["C", "2i", 0.2133, 0.7219, 0.6195], ["C", "2i", 0.2165, 0.7179, 0.1215], ["C", "2i", 0.2423, 0.5386, 0.9776], ["C", "2i", 0.2678, 0.5456, 0.4725], ["C", "2i", 0.3683, 0.741, 0.5058], ["C", "2i", 0.3866, 0.6091, 0.9219], ["C", "2i", 0.4025, 0.6279, 0.4111], ["O", "2i", 0.1517, 0.5998, 0.5989], ["O", "2i", 0.3744, 0.7166, 0.0074], ["Cl", "2i", 0.2998, 0.1784, 0.3853], ["Cl", "2i", 0.3137, 0.1453, 0.8625]], "relaxed_in": "r²SCAN+rVV10", "starting_structure": "a measured one from the Crystallography Open Database"}, "values": {"band_gap_eV": 2.9, "gap_type": "indirect, but nearly direct", "valence_top_at": "zone-boundary point k = (0.5, 0, 0)", "conduction_bottom_at": "near k = (−0.21, 0.02, 0.07)", "least_direct_gap_eV": 2.92, "least_direct_gap_at": "zone-boundary point k = (0.5, 0, 0)", "band_gap_with_spin_orbit_eV": 2.82, "least_direct_gap_with_spin_orbit_eV": 2.83}, "ground_state": {"method": "r²SCAN+rVV10", "program": "dft", "energy_above_hull_meV_per_atom": 332, "band_gap_eV": 2.18, "band_gap_with_spin_orbit_eV": 2.1, "magnetic_order": "none"}, "notes_on_the_results": {"notes": ["At their nearest, the two edges' k-points lie 0.21 Å⁻¹ apart."]}, "run_times": {"this_property": ["HSE06 single point with band energies, 2 runs (56 atoms): 35 s (8 k-points, bands at 1 k-point) and 54 s (18 k-points, bands at 7 k-points) on 32 vCPUs (Intel Xeon).", "HSE06+SOC single point with band energies (56 atoms, 8 k-points, bands at 1 k-point): 2.8 min on 32 vCPUs (Intel Xeon).", "Together these used 2.3 vCPU-hours."]}}